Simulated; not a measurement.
{"formula": "AlSiSe", "space_group": "R-3m", "property": "refractive index and optical absorption", "method": {"name": "r²SCAN+rVV10 by independent particles, moved to HSE06's gap, without excitons, local fields, phonons or spin–orbit coupling", "program": "dft", "known_error": "In our tests on 54 crystals with direct gaps over 1.2 eV, it missed the refractive index measured below the gap by 3% on average, while Abbe numbers were about a quarter too high, and absorption near the edge was often only half the measured."}, "notes": ["Local fields would lower the index and the absorption most for light polarised perpendicular to its layers. In our tests on four layered semiconductors, that index less the one within the layers was 0.2 to 0.6 too high, so a large birefringence may be half the real one, and a small one many times too small or of the wrong sign.", "The onsets share the error of HSE06's gap. In our tests on 150 semiconductors to which it gave 1 to 4 eV, HSE06 missed the measured gap by 0.3 eV on average, and was up to about 1 eV too narrow in ionic ones.", "Coordinates of k are in the reciprocal axes of the conventional cell.", "The remaining notes are on the crystal's structure and ground state.", "The gap in r²SCAN+rVV10 is typically 20 to 30% too narrow, by our tests."], "values": {"refractive_index_at_long_wavelengths": 2.73, "electronic_permittivity": 7.45, "refractive_index_at_589_nm": 2.98, "refractive_index_at_589_nm_by_polarisation": {"across c": 3.0, "along c": 2.93}, "birefringence_at_long_wavelengths": 0.096, "birefringence_at_589_nm": 0.078, "abbe_number": null, "onset_of_direct_absorption_at_1_per_μm_eV": 2.66, "onset_above_band_gap_eV": 0.9, "onset_of_direct_absorption_at_10_per_μm_eV": 3.32, "direct_absorption_at_589_nm_per_μm": 0, "efficiency_of_an_ideal_solar_cell_0.5_μm_thick_by_direct_absorption_percent": 7.1}, "structure": {"cell": {"a": 3.802, "c": 33.659}, "sites": [["Al", "6c", 0, 0, 0.2508], ["Si", "6c", 0, 0, 0.1787], ["Se", "6c", 0, 0, 0.3831]], "relaxed_in": "r²SCAN+rVV10", "starting_structure": "a calculated one, made by putting other elements into a structure from the Materials Project or the Crystallography Open Database and relaxing it with the learned potential PET-OMat"}, "ground_state": {"method": "r²SCAN+rVV10", "program": "dft", "energy_above_hull_meV_per_atom": 0, "magnetic_order": "none"}, "notes_on_the_results": {"notes": ["Every transition is moved up by 0.30 eV, which makes the least direct gap 2.35 eV, as in HSE06. The band gap in HSE06 is 1.76 eV, and without phonons nothing is absorbed between the two.", "The transition across r²SCAN+rVV10's least direct gap, at the zone-boundary point k = (0, 0, 1.5), is allowed: its Kane energy 2|p|²/m is 2.78 eV, as a mean over polarisations (0.00 across c and 8.3 along c).", "Direct absorption that is under 1 per μm, but can still matter in a thick piece, begins at the least direct gap of 2.35 eV.", "Some polarisation reaches 1 per μm at 2.39 eV, and at 3.02 eV all of them do, a spread of 0.63 eV. By axis, it is first reached at 3.02 eV across c and 2.39 eV along c.", "Up to 9 eV, the mean ε₂, smoothed, has a peak of 17 at 5.0 eV.", "The mean index rises by 0.2304 from 656 to 486 nm, for an Abbe number of 8.6, which doesn't count, since the crystal absorbs at or near those wavelengths.", "Sunlight (AM1.5G) offers 20.7 mA/cm² above the band gap of 1.76 eV, of which a film 500 nm thick on a mirror, with no reflection at its front, absorbs 5.4 by direct transitions. With only the radiative loss of a perfect absorber with that gap, a film's efficiency would be 7.1%. With so indirect a gap a real film also absorbs with a phonon's help, as silicon does, and could be far more efficient."]}, "run_times": {"this_property": ["HSE06 single point with band energies (6 atoms, 98 k-points, bands at 2 k-points): 12 s on 16 vCPUs (AMD EPYC).", "r²SCAN+rVV10 single point with independent-particle optics, 2 runs (6 atoms, 128 k-points): 8 s (1 k-point for the optics, 11 empty bands) and 60 s (27 empty bands) on 4 vCPUs (AMD EPYC).", "Together these used 7.7 vCPU-minutes."]}}